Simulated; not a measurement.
{"formula": "SrMnO3", "space_group": "C222_1", "property": "lattice thermal conductivity", "of": {"temperature_K": 600}, "method": {"name": "the phonons' Boltzmann equation with three-phonon, four-phonon and isotope scattering but none by spins, and wave-like tunnelling between branches, on forces from r²SCAN+U", "program": "The DFT code, phono3py 4.13 and FourPhonon 1.3, with our own scripts for the force constants", "known_error": "In our test of r²SCAN near 300 K on 7 crystals with such strongly damped phonons, it was typically a factor of 1.4 from the measured value, and mostly too low. None of those was a metal or a magnet, or held hydrogen."}, "notes": ["The conductivity is a mean over directions, for the perfect lattice as it is at 0 K, whether or not that survives to this temperature.", "The force constants were fitted to the forces in 70 randomly displaced supercells, with Born charges found by perturbation theory with PBEsol+U, on the crystal as relaxed in that, with a U of 3.9 eV on Mn.", "The forces are those of the antiferromagnetic state that was calculated, at 0 K. Heat that the spins carry is left out, and so is their scattering of phonons. That scattering would lower the lattice's part, above all where the spins are disordered. In our test at 300 K, MnF₂, MnO and MnTe, and NiO and Fe₂O₃ with a U, came out at 0.7 to 1.4 times their measured conductivities, but Cr₂O₃ at 3.4 times.", "The strongest bonds set the cubic forces' share, which says little of a loosely held atom.", "The carriers' medians are weighted by the heat that each mode carries, and that of the free path needn't be the product of the other two. These medians follow whichever modes still carry the heat, so more scattering can raise them.", "Branches are counted from the lowest at each wavevector.", "The phonons' mesh has 350 wavevectors, and a listed mode's share of the heat is that of all its equivalent wavevectors together. The modes nearest Γ also stand for the longer waves that the mesh misses, so their shares, and those of the lowest frequencies, depend on the mesh. The four-phonon rates are sampled at random, so the lifetime and share of a mode that is scattered mostly that way can be far off.", "Tunnelling between branches is in the conductivity, and is left out of the shares of the heat and of the medians.", "The grains' walls are taken to scatter every phonon. The values by axis within one grain have the bulk crystal's tunnelling.", "An element's sites are numbered in the order in which the structure lists them.", "The heat capacity and the diffusivity too are the vibrations' alone.", "Wavevectors q are in the reciprocal axes of the conventional cell.", "The remaining notes are on the crystal's structure and ground state.", "In our tests on oxides, the gap in r²SCAN with a U missed measured ones by 0.5 eV on average, and was about as often too wide as too narrow.", "r²SCAN+U can choose the wrong magnetic order, or give one to a crystal that really has none."], "caution": "Some of these results are doubtful; see the notes after them.", "structure": {"cell": {"a": 5.452, "b": 9.434, "c": 9.085}, "sites": [["Sr", "4a", 0.0167, 0, 0], ["Sr", "4b", 0, 0.3359, 0.25], ["Mn", "8c", 0.0156, 0.3329, 0.887], ["O", "4a", 0.5344, 0, 0], ["O", "4b", 0, 0.8193, 0.25], ["O", "8c", 0.2153, 0.2498, 0.4867], ["O", "8c", 0.227, 0.4086, 0.7382]], "relaxed_in": "r²SCAN+U (U = 1.7 eV on Mn)", "starting_structure": "a calculated one from the Materials Project"}, "values": {"conductivity_W_per_m_K": 2.1, "conductivity_by_axis_W_per_m_K": {"a": 1.9, "b": 2.0, "c": 2.3}, "isotopically_pure_conductivity_W_per_m_K": 2.1, "conductivity_in_100_nm_grains_W_per_m_K": 2.0, "conductivity_by_axis_within_one_100_nm_grain_W_per_m_K": {"a": 1.8, "b": 1.9, "c": 2.2}, "frequency_below_which_heat_is_carried_in_100_nm_grains_cm-1": {"50%": 152, "90%": 497}, "percent_of_heat_by_the_lowest_three_branches_in_100_nm_grains": 26, "lattice_thermal_diffusivity_mm2_per_s": 0.63, "isochoric_heat_capacity_MJ_per_m3_K": 3.3, "heat_carriers": {"median_free_path_nm": 1.4, "median_speed_km_per_s": 2.5, "median_lifetime_ps": 0.66, "percent_of_heat_capacity_that_carries_half_the_heat": 4.8}, "frequency_below_which_heat_is_carried_cm-1": {"50%": 129, "90%": 488}, "percent_of_heat_by_frequency_cm-1": {"0 to 100": 44, "100 to 200": 17, "200 to 300": 12, "300 to 400": 10, "400 to 500": 7, "500 to 600": 5, "over 600": 4}, "percent_of_heat_by_branch": {"1": 8, "2": 12, "3": 10, "4": 8, "5": 5, "6": 2, "7 to 60": 56}, "modes_that_carry_the_most_heat": [{"branch": 3, "at": "q = (0, 1/5, 0)", "equivalent_wavevectors": 2, "frequency_cm-1": 47, "speed_km_per_s": 6.5, "lifetime_ps": 5.9, "percent_of_heat": 3.3}, {"branch": 2, "at": "q = (1/7, 0, 0)", "equivalent_wavevectors": 2, "frequency_cm-1": 36, "speed_km_per_s": 3.8, "lifetime_ps": 8.8, "percent_of_heat": 2.3}, {"branch": 4, "at": "q = (1/7, 0, 0)", "equivalent_wavevectors": 2, "frequency_cm-1": 57, "speed_km_per_s": 6.1, "lifetime_ps": 3.2, "percent_of_heat": 2.1}, {"branch": 2, "at": "q = (0, 0, 1/5)", "equivalent_wavevectors": 2, "frequency_cm-1": 28, "speed_km_per_s": 3.1, "lifetime_ps": 14, "percent_of_heat": 2.0}, {"branch": 5, "at": "q = (1/7, 1/5, 0)", "equivalent_wavevectors": 4, "frequency_cm-1": 73, "speed_km_per_s": 5.5, "lifetime_ps": 2.0, "percent_of_heat": 1.7}, {"branch": 2, "at": "q = (1/7, 1/5, 1/5)", "equivalent_wavevectors": 8, "frequency_cm-1": 48, "speed_km_per_s": 3.1, "lifetime_ps": 3.3, "percent_of_heat": 1.6}, {"branch": 2, "at": "q = (0, 1/5, 1/5)", "equivalent_wavevectors": 4, "frequency_cm-1": 41, "speed_km_per_s": 3.4, "lifetime_ps": 5.1, "percent_of_heat": 1.4}, {"branch": 2, "at": "q = (1/7, 1/5, 0)", "equivalent_wavevectors": 4, "frequency_cm-1": 43, "speed_km_per_s": 3.5, "lifetime_ps": 4.3, "percent_of_heat": 1.4}], "heat_capacity_weighted_anharmonic_linewidth_percent_of_frequency": 6.0, "cubic_forces_at_classical_thermal_displacements_percent_of_harmonic": 20, "four_phonon_percent_of_heat_carrying_phonons_scattering": 21, "tunnelling_percent_of_conductivity": 40}, "ground_state": {"method": "r²SCAN+U", "program": "dft", "energy_above_hull_meV_per_atom": 0, "magnetic_order": "antiferromagnetic"}, "notes_on_the_results": {"notes": ["The conductivity would be 20% higher without four-phonon scattering, and 2% lower in the relaxation-time approximation.", "Our own correction for the longest sound waves, which phono3py's mesh samples poorly, gives 6% of the conductivity.", "Tunnelling isn't calculated again for the mean values without four-phonon scattering, with one isotope of each element and in grains, but is held at 0.83 W/(m K).", "By the fitted force constants, the lowest optical mode at Γ is 10 cm⁻¹, with 59% of its kinetic energy on O (29% on O3 and 21% on O1), 22% on Sr (17% on Sr1) and 19% on Mn; and the lowest mode of the waves that double the cell, at q = (0, 0, 1/2), is 43 cm⁻¹, with 44% of its kinetic energy on Sr (24% on Sr1 and 20% on Sr2), 32% on O (15% on O3) and 24% on Mn. Under 40 cm⁻¹ the fit can be off by tens of cm⁻¹, and can hide a weak instability. But a separate calculation by frozen waves gave 1i cm⁻¹ for the lowest optical mode at Γ. So at least one of the two calculations is off there, and the conductivity may be too.", "At 600 K its phonons are strongly damped. Heat then also shifts their frequencies, which is left out, and can change the value by a third or more.", "The fitted force constants give no imaginary phonon.", "Its harmonic spectrum, by frozen waves, leaves it unsettled whether any mode is imaginary. The lowest came out at 1i cm⁻¹ at Γ."]}, "run_times": {"this_property": ["Drawing of randomly displaced supercells: 2 s on 4 vCPUs (AMD EPYC).", "r²SCAN+U single point, 74 runs (spin-polarised): from 16 s (60 atoms, 6 k-points) to 85 s (100 atoms, 6 k-points) on 16 vCPUs, summing to 41 min.", "PBEsol+U single point (20 atoms, 48 k-points, spin-polarised): 35 s on 4 vCPUs (AMD EPYC).", "PBEsol+U single point (20 atoms, 180 k-points, spin-polarised): 33 s on 16 vCPUs (AMD EPYC).", "PBEsol+U relaxation (20 atoms, 48 k-points, spin-polarised, 7 steps): 24 s on 16 vCPUs (AMD EPYC).", "PBEsol+U single point with band energies, 3 runs (20 atoms, 180 k-points, spin-polarised): from 34 s (bands at 10 k-points) to 51 s (bands at 86 k-points) on 16 vCPUs (AMD EPYC), summing to 2.2 min.", "PBEsol+U DFPT permittivity and Born charges with their ground state (20 atoms, 75 k-points, 144-point k-mesh for the field's response in a reduced basis, spin-polarised): 3.7 min on 16 vCPUs (AMD EPYC).", "phono3py and FourPhonon, phonon Boltzmann transport with three-phonon scattering and randomly sampled four-phonon processes, after a fit of force constants to given forces (20 atoms, 350 three-phonon q-points): 3.6 min on 16 vCPUs (Intel Xeon).", "Together these used 14 vCPU-hours."]}}